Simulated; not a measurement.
{"formula": "TaPt6Al", "space_group": "P4/mmm", "property": "plasma frequency and Fermi velocity", "method": {"name": "r²SCAN", "program": "The DFT code and BoltzTraP2 26.3.1", "known_error": "In our tests on 28 metals, its plasma frequencies missed the measured ones by 13% in the median and were mostly too high, most of all in the magnets Fe and FeSn, at 1.7 and 2.6 times the measured."}, "notes": ["BoltzTraP2 interpolated the bands from 405 irreducible k-points. The sums over the Fermi surface are at 300 K, without spin–orbit coupling. The plasma frequency is Drude's, unscreened. All electrons are taken to have one mean free path λ, which isn't calculated. Correlations that make electrons heavier are left out."], "structure": {"cell": {"a": 3.941, "c": 7.836}, "sites": [["Ta", "1a", 0, 0, 0], ["Pt", "1c", 0.5, 0.5, 0], ["Pt", "1d", 0.5, 0.5, 0.5], ["Pt", "4i", 0, 0.5, 0.2481], ["Al", "1b", 0, 0, 0.5]], "relaxed_in": "r²SCAN", "starting_structure": "a calculated one from the Alexandria database"}, "values": {"plasma_frequency_eV": 1.95, "rms_fermi_velocity_1e5_m_per_s": 3.58, "resistivity_times_mean_free_path_1e-16_ohm_m2": 50.5, "lowest_plasma_frequency_eV": 1.86, "highest_plasma_frequency_eV": 2.12, "resistivity_times_mean_free_path_along_best_axis_1e-16_ohm_m2": 41.1, "resistivity_times_mean_free_path_along_worst_axis_1e-16_ohm_m2": 57.0}, "ground_state": {"method": "r²SCAN", "program": "dft", "energy_above_hull_meV_per_atom": 1, "magnetic_order": "none"}, "notes_on_the_results": {"notes": ["The plasma frequency is 1.86 eV in the ab plane and 2.12 along c, with a root mean square of 1.95. On their own k-mesh, these sums have 0.17 states per eV and atom at the Fermi level.", "The resistivity times λ is 57.0 × 10⁻¹⁶ Ω m² in the ab plane and 41.1 along c, with a harmonic mean of 50.5."]}, "run_times": {"this_property": ["r²SCAN single point with band energies, 2 runs (8 atoms, 384 k-points): 10 s (bands at 72 k-points) and 13 s (bands at 168 k-points) on 4 vCPUs (AMD EPYC).", "r²SCAN single point with band energies, 3 runs (8 atoms, 384 k-points): from 10 s (bands at 405 k-points) to 12 s (bands at 320 k-points) on 16 vCPUs (AMD EPYC), summing to 34 s.", "BoltzTraP2, band interpolation and Boltzmann transport, 3 runs (8 atoms, 7 bands): from 4 s (72 irreducible k-points) to 6 s (168 irreducible k-points) on 4 vCPUs (Intel Xeon), summing to 14 s.", "Together these used 12 vCPU-minutes."]}}